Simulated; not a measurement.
{"property": "capture of carriers at a defect's level", "host": "monoclinic HfO₂", "formula": "HfO2", "space_group": "P2_1/c", "defect": "B on a site of Hf", "symbol": "B_Hf", "level": "(+1/0)", "series": ["Capture at the levels of B_Hf in monoclinic HfO₂", "Capture at the (+1/0) level of B_Hf in monoclinic HfO₂, alone and with a neighbouring defect", "Capture at the (+1/0) level of defects on a site of Hf in monoclinic HfO₂", "Capture at the (+1/0) level of B on a cation's site, in several hosts"], "method": "Every value is calculated by DFT, and not measured, in our plane-wave PAW DFT code. Each is under its method's name: the screened hybrid HSE06; DD-r²SCAN, which is r²SCAN with a share of 1/ε∞ = 0.22 of unscreened exact exchange; the middle-range hybrid HISS; or plain r²SCAN, whose gap is too narrow. The cell has 144 sites, on r²SCAN's lattice, with one mean-value k-point and smooth cutoffs centred on 510 eV (HSE06 and HISS) and 540 eV (DD-r²SCAN and r²SCAN). Each charge's start came from a search of many sites, shapes and spins in r²SCAN and HSE06. HSE06 relaxed those starts. To find two states that a downhill path joins, one charge's structure is then given the other charge and relaxed. Each method relaxed both states at those spins, and followed each along the line through the minima, with closed shells kept unpolarised. Lower electronic states were searched for at both minima's structures, and not at the other points. The points take a looser SCF tolerance than the default, which moved a test's energy by under 0.2 meV. Where the carrier leaves its orbital on the defect, the difference of the two curves is extended as a straight line. Levels have Kumagai and Oba's correction (Phys. Rev. B 89, 195205), and count from that method's own band edges. The ions beyond the cell are added, as a second vibration that a point charge displaces, to the relaxation energies, Huang–Rhys factors, light, barriers and cross-sections. Cross-sections follow Alkauskas, Yan and Van de Walle (Phys. Rev. B 90, 075202), on each method's anharmonic curves. All take HSE06's electron–phonon coupling with the bands within 26 meV of the edge, uncorrected for the cell's charge, and a point charge's Sommerfeld factor at HSE06's harmonic mean mass. That analysis is by our own code. There is no spin–orbit coupling, dispersion term, vibrational entropy or narrowing of the gap by vibrations.", "lab_check": {"result": "This kind missed most of the marks that were set before it was compared with measurements. Only its levels passed. The figures are HSE06's, mostly for Si, Ge and GaN, and no gate oxide or silicon nitride was checked.", "levels": "Passed in HSE06 and DD-r²SCAN, and missed in the other two. 55 of 57 were found, and missed by 0.13 eV on average (10% of the gap), and by up to 0.67. DD-r²SCAN's missed by 0.13, HISS's by 0.18 and r²SCAN's by 0.28. Differences within a host missed by 0.14 eV, which is 90% of their mean size, though those over 0.2 eV had the right sign in 93% of pairs. The only three in oxides (Ga₂O₃ and ZnO) were all about 0.4 eV too shallow (34 to 71% of their depth). HSE06's gaps of GaN and AlN are 8% too narrow, and the other hybrids' 5 to 16% too wide. Oxides' gaps may be further off.", "relaxation_energies": "Missed. 20 were too large by 0.17 eV on average (53% of the measured mean), as an offset and not a factor, and the other hybrids' were larger still. In GaN about 0.07 eV of that comes from how the measured ones are defined. Changes within a host were good to 28%, and those over 0.1 eV had the right sign in 96% of pairs. Ten phonon energies were 37% too low, largely as they leave out the ions beyond the cell.", "light": "Missed. All 16 energies were too low, by 0.45 eV on average (17%; DD-r²SCAN's missed by 12% and HISS's by 11%) and by up to 1.3 in ZnO, though changes over 0.2 eV within a host all had the right sign. Ten widths in GaN were within 11% on average, but their order was unreliable.", "cross_sections": "Missed badly. 30 of 44 got a value. The 16 that release under three times their relaxation energy were off by a median factor of 10, and by up to 10⁵. The other 14 were off by a median factor of about 6,000, and by up to 10¹⁰ or more, nearly all too low, as were all 7 at attractive centres.", "barriers": "Missed. The cross-sections' own had a value for only 11, which missed by 0.02 eV on average, or as much as their size. Of the 16 classical barriers on the curves, 8 were under 0.1 eV, and the rest were 0.12 to 2.3 eV. So a high barrier or a small cross-section here doesn't show that the real capture is slow."}, "known_error": "A random sample, of 69 levels of 25 defects, was repeated in HSE06 in a cell about twice as large, at one k-point. In gaps over 2 eV the levels moved by 0.3% of the gap on average, the relaxation energies by 1.5% of their mean and the barriers by 5% of theirs. In narrower gaps those were 1.3%, 7% and 27%, the last mostly in a few cases. Cross-sections typically moved under twofold, but at worst by over 10⁵ (in Ge). By the later, fuller set of those repeats, about one in nine distances between the minima, and one in seven Huang–Rhys factors, moved by 10% or more. Searching 26 crossings in all coordinates changed their barriers by about 20% of their mean, and lowered 5 by over 0.1 eV. In a small cell, VASP's HSE06 repeated 172 sums of the two relaxation energies to 0.3% of their mean in the wider gaps, and to 0.5% in the narrower. In one more it ended in another electronic state, and was 55% higher. A barrier that rests on an extended curve is rough. Searching 47 defects again, with three times the random moves, found a state that was over 0.1 eV lower at 5 of their 154 stable charges (3%), all in oxides.", "definitions": "Q is the mass-weighted distance along the straight line from the higher charge's minimum (x = 0) to the lower's (x = 1). A charge's relaxation energy is its energy at the other's structure above its own minimum. Its phonon energy is from the cell's curvature along Q about that minimum, and its Huang–Rhys factor counts the phonons in its relaxation. A barrier on the curves is the least classical energy at which the two states meet, with the carrier at its band's edge. Tunnelling or a crossing off the line can make a real activation energy far lower, and a repulsive centre's field adds to it. Marcus's is (released − λ)²/4λ, for the mean relaxation energy λ, where the two are within twofold. A capture is inverted if it releases more than the final charge's relaxation energy. Light's energies are vertical ones, between the level and that band's edge. They're given where they lie in the gap and both charges keep the carrier on the defect, and don't show that it glows. A width is at half height, for a Gaussian. It takes one vibration along the line for all those in the cell, and so is narrower than they would give wherever soft and stiff ones both take part. A cross-section is for direct capture by many phonons alone, into one final structure, and is the coefficient over √(3kT/m), with the density-of-states mass. It leaves out capture through excited or hydrogen-like states, other vibrations, Auger capture and light, so a real one can be far larger. The carrier is taken to be in its band, though many oxides trap holes by themselves. A host's atom between the sites, with an empty site beside it, has sometimes just swung aside by about 1 Å, with its bonds whole. A small v is a vacancy.", "notes_with_values_in_HSE06_unless_they_name_another_method": ["In this host HSE06 traps a hole with no defect, about 0.11 eV from its band's edge. So a defect binds one only by as much as its level is deeper than that.", "Some of these results are doubtful; see the notes after them."], "band_gap_eV": {"HSE06": 5.72, "DD-r²SCAN": 6.58, "HISS": 6.58, "r²SCAN": 4.59}, "level_above_valence_band_eV": {"HSE06": 0.46, "DD-r²SCAN": 0.95, "HISS": 1.0}, "distance_between_the_minima_u½Å": {"HSE06": 3.35, "DD-r²SCAN": 3.48, "HISS": 3.61}, "longest_move_of_an_atom_Å": {"HSE06": 0.14, "DD-r²SCAN": 0.15, "HISS": 0.16}, "part_of_each_relaxation_energy_from_ions_beyond_the_cell_eV": 0.28, "states": [{"charge": 1, "net_spin_μB": 2, "structure_in_HSE06": "One B lies between the sites, with 3 O at 1.36 to 1.40 Å and 1 Hf at 2.55 Å. A 7-fold site of Hf is empty, 1.28 Å from the B.", "relaxation_is_a_rough_one_from_an_extended_curve_in": "HSE06 and DD-r²SCAN", "relaxation_energy_eV": {"HSE06": 1.14, "DD-r²SCAN": 1.22, "HISS": 1.37}, "phonon_energy_meV": {"HSE06": 25, "DD-r²SCAN": 26, "HISS": 27}, "Huang_Rhys_factor": {"HSE06": 37.0, "DD-r²SCAN": 39.0, "HISS": 44.0}}, {"charge": 0, "net_spin_μB": 1, "structure_in_HSE06": "One B lies between the sites, with 3 O at 1.36 to 1.39 Å and 1 Hf at 2.54 Å. A 7-fold site of Hf is empty, 1.28 Å from the B.", "relaxation_energy_eV": {"HSE06": 1.32, "DD-r²SCAN": 1.4, "HISS": 1.49}, "phonon_energy_meV": {"HSE06": 29, "DD-r²SCAN": 29, "HISS": 29}, "Huang_Rhys_factor": {"HSE06": 39.0, "DD-r²SCAN": 42.0, "HISS": 45.0}}], "electron_capture": {"reaction": "B_Hf(+1) + e⁻ → B_Hf(0)", "centre": "attractive", "energy_released_eV": {"HSE06": 5.26, "DD-r²SCAN": 5.63, "HISS": 5.58}, "barrier_rests_on_an_extended_curve_in": "HSE06, DD-r²SCAN and HISS", "barrier_on_the_curves_eV": {"HSE06": "over 2.5", "DD-r²SCAN": "over 2.5", "HISS": "over 2.5"}, "Marcus's_barrier_eV": {"HSE06": "over 2.5", "DD-r²SCAN": "over 2.5", "HISS": "over 2.5"}, "emitted_light_eV": {"HSE06": 3.95, "DD-r²SCAN": 4.22, "HISS": 4.09}, "its_width_at_0_K_eV": {"HSE06": 0.54, "DD-r²SCAN": 0.55, "HISS": 0.56}, "doubts_on_the_cross_section": "In HSE06 the capture releases over three times its relaxation energy, where one vibration gives far too little, and other routes usually take over. An attractive centre often captures much faster through its hydrogen-like states.", "direct_multiphonon_cross_section_at_300_K_cm²": {"HSE06": "under 1e-24", "DD-r²SCAN": "under 1e-24", "HISS": "under 1e-24"}, "in_HSE06": {"coupling_eV_per_u½Å": 0.0062, "coupling_taken_at": "B_Hf(+1)", "Sommerfeld_factor_at_300_K": 10.0}}, "hole_capture": {"reaction": "B_Hf(0) + h⁺ → B_Hf(+1)", "centre": "neutral", "energy_released_eV": {"HSE06": 0.46, "DD-r²SCAN": 0.95, "HISS": 1.0}, "barrier_rests_on_an_extended_curve_in": "HSE06 and DD-r²SCAN", "barrier_on_the_curves_eV": {"DD-r²SCAN": 0.02, "HISS": 0.03}, "Marcus's_barrier_eV": {"HSE06": 0.12, "DD-r²SCAN": 0.03, "HISS": 0.03}, "absorbed_light_that_frees_the_carrier_eV": {"HSE06": 1.77, "DD-r²SCAN": 2.36, "HISS": 2.49}, "doubts_on_the_cross_section": "A value over 1.4e-14 cm² passes what s-wave scattering allows at 300 K, so it only shows that the capture is very fast.", "direct_multiphonon_cross_section_at_300_K_cm²": {"HSE06": 3.7e-16, "DD-r²SCAN": 1.4e-14, "HISS": 8.7e-15}, "its_range_among_the_hybrids_in_decades": 1.6, "in_HSE06": {"coupling_eV_per_u½Å": 0.025, "coupling_taken_at": "B_Hf(+1)", "Sommerfeld_factor_at_300_K": 1.0, "coefficient_at_300_K_cm³_per_s": 2.4e-09, "cross_section_cm²": {"150 K": 9e-17, "450 K": 7.2e-16}, "its_activation_energy_near_300_K_eV": 0.05}}, "agreement_between_methods": {"the_level_lies": {"in the gap's lower half": "HSE06, DD-r²SCAN and HISS"}, "the_lower_barrier_on_the_curves_is": {"the hole's": "HSE06, DD-r²SCAN and HISS"}, "the_electron's_capture_is": {"inverted": "HSE06, DD-r²SCAN and HISS"}, "the_hole's_capture_is": {"not inverted": "HSE06, DD-r²SCAN and HISS"}, "range_of_λ_among_the_hybrids_as_percent_of_its_mean": 15}, "atoms_in_HSE06": {"orbital_that_takes_the_carrier": "By Löwdin's projections at x = 0.5 and one k-point, which can make like atoms differ, it has 64% on O4 (mostly p) and 6% on O6 (mostly p), and 3% on the half of the atoms that is furthest from the defect.", "bonds_and_near_distances_that_change_most_Å_from_+1_to_0": ["Hf2–O4 2.278 → 2.113", "Hf3–O4 2.209 → 2.058", "Hf3–O11 2.102 → 2.215", "O4–Hf4 2.224 → 2.123", "Hf4–O12 2.013 → 2.098", "O9–Hf5 2.264 → 2.187"], "columns": "atom | place at x = 0, in Å from the defect's middle | move to x = 1, in Å | moments at x = 0 and 1, in μB | Bader charges likewise", "nearest_atoms": ["B1 | 0.59 -0.21 0.14 | 0.00 0.00 0.02 | 0.00 0.00 | 2.41 2.41", "O1 | 0.65 -1.18 -0.81 | -0.01 0.00 0.01 | 0.00 0.00 | -1.54 -1.55", "O2 | 1.17 1.03 0.07 | 0.00 0.00 0.00 | 0.00 0.00 | -1.53 -1.53", "O3 | 0.24 -0.55 1.45 | 0.04 0.01 0.02 | 0.02 0.00 | -1.51 -1.52", "O4 | -2.30 -0.93 0.92 | 0.00 -0.09 0.07 | 0.79 0.00 | -0.83 -1.36", "O5 | -1.44 1.77 -1.66 | 0.00 0.01 -0.01 | 0.63 0.62 | -0.94 -0.94", "O6 | -1.79 -0.96 -1.87 | -0.01 0.01 -0.03 | 0.04 0.01 | -1.34 -1.36", "O7 | -1.81 1.88 1.15 | 0.01 0.01 -0.02 | 0.03 0.01 | -1.33 -1.34", "Hf1 | 1.94 0.67 2.11 | 0.00 0.00 0.00 | 0.00 0.00 | 2.75 2.74", "O8 | 2.97 -0.93 0.84 | 0.01 0.00 -0.01 | 0.00 0.00 | -1.41 -1.41", "Hf2 | -1.00 -1.97 2.47 | -0.07 0.03 -0.04 | 0.01 0.00 | 2.79 2.79", "Hf3 | -2.80 -2.38 -0.66 | 0.04 0.09 0.11 | 0.01 0.00 | 2.78 2.78", "Hf4 | -3.26 0.72 2.07 | 0.06 -0.10 -0.06 | 0.00 0.00 | 2.77 2.78", "O9 | -1.67 -3.38 1.04 | 0.04 -0.08 0.02 | 0.02 0.00 | -1.40 -1.40", "O10 | -4.95 -0.46 1.75 | -0.06 0.04 0.03 | 0.03 0.00 | -1.35 -1.36", "Hf5 | -0.57 -4.97 -0.14 | -0.01 0.01 0.00 | 0.00 0.00 | 2.78 2.78", "O11 | -3.59 -3.08 -2.48 | 0.01 0.02 0.02 | 0.00 0.00 | -1.36 -1.36", "O12 | -4.45 2.16 2.81 | 0.03 -0.02 -0.03 | 0.00 0.00 | -1.36 -1.36"]}, "curves_in_HSE06": {"columns": "x | Q in u½Å | the cell's energy in eV above its own minimum, of B_Hf(+1) | of B_Hf(0). Brackets mark a point that the curve leaves out, as one charge's electrons are changing their state there or before it, and a dash one that wasn't obtained.", "points": ["-1.72 | -5.74 | 2.600 | –", "-1.26 | -4.21 | 1.399 | –", "-0.82 | -2.76 | 0.601 | –", "-0.41 | -1.36 | 0.146 | (1.646)", "0.00 | 0.00 | 0.000 | 1.035", "0.25 | 0.84 | 0.053 | 0.594", "0.50 | 1.67 | 0.206 | 0.270", "0.75 | 2.51 | (0.423) | 0.069", "1.00 | 3.35 | (0.488) | 0.000", "1.36 | 4.55 | (0.642) | 0.150", "1.71 | 5.73 | (1.090) | 0.614", "2.06 | 6.90 | (1.869) | 1.415", "2.41 | 8.08 | (3.044) | 2.618"]}, "host_crystal": {"primitive_cell_Å": ["5.1136 0.0000 -0.0068", "0.0000 5.1816 0.0000", "-0.8647 0.0000 5.2237"], "supercell_matrix": [[-1, 2, -1], [1, 2, 1], [2, -1, -1]], "nearest_image_Å": 12.4, "means_over_directions_in_r²SCAN": {"optical_permittivity": 4.55, "static_permittivity": 17.6, "mean_longitudinal_optical_phonon_meV": 83}, "masses_of_one_band_and_valley_in_HSE06": {"electron": {"density_of_states": 1.6, "harmonic_mean": 1.3}, "hole": {"density_of_states": 3.1, "harmonic_mean": 2.7}}}, "notes_on_the_results": {"notes_with_values_in_HSE06_unless_they_name_another_method": ["In B_Hf(+1), B has left its site.", "The search for starts, in HSE06 or r²SCAN, met a state a little under its own lowest B_Hf(+1), at this charge or another, in which the host had rearranged further or another defect had formed. That state wasn't taken as a start.", "In B_Hf(0), B has left its site.", "In HSE06 the carrier changes its orbital on the defect between the minima. The curves keep to one orbital, so barriers beyond that change are less sure.", "In r²SCAN a carrier spread over the cell on relaxing, so there are no values.", "With no defect, this host traps two holes in HSE06 as an O–O bond, and this level is little deeper than that, if at all. "]}, "run_times": ["HSE06 relaxation and search for lower electronic states in our DFT code, 2 runs (144 atoms): 37 to 51 s each on one H200.", "HSE06 relaxation and search for lower electronic states in our DFT code (144 atoms): 45 s on one H100.", "HSE06 in our DFT code: both charges' relaxations, the points of both curves, and the searches for lower electronic states (144 atoms): 280 s on one H200.", "HSE06 relaxation of the perfect supercell, and band edges in the primitive cell, in our DFT code (144 atoms): 19 s on one H200.", "HSE06 electron–phonon couplings with the band edges in our DFT code (144 atoms): 118 s on one H200.", "DD-r²SCAN in our DFT code: both charges' relaxations, the points of both curves, and the searches for lower electronic states (144 atoms): 406 s on one H200.", "DD-r²SCAN relaxation of the perfect supercell, and band edges in the primitive cell, in our DFT code (144 atoms): 17 s on one H200.", "HISS in our DFT code: both charges' relaxations, the points of both curves, and the searches for lower electronic states (144 atoms): 389 s on one H200.", "HISS relaxation of the perfect supercell, and band edges in the primitive cell, in our DFT code (144 atoms): 49 s on one H200.", "r²SCAN in our DFT code: both charges' relaxations, the points of both curves, and the searches for lower electronic states (144 atoms): 937 s on 32 vCPUs (AMD EPYC).", "r²SCAN relaxation of the perfect supercell, and band edges in the primitive cell, in our DFT code (144 atoms): 20 s on 32 vCPUs (AMD EPYC)."]}